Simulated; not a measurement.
{"property": "formation energy and charge levels of a defect in a 2D semiconductor or insulator", "host": "monolayer MoS₂ (2H)", "formula": "MoS2", "defect": "vanadium (V) on a site of Mo beside N on a site of S", "symbol": "V_Mo–N_S", "series": ["Atoms on a site of Mo, beside N on a site of S, in monolayer MoS₂, with what is put in changing", "Monolayers with V on the site of a cation beside N on the site of an anion, with the host changing"], "method": "Plane-wave PAW DFT in our DFT code, on a free-standing monolayer that repeats only in its plane, with no symmetry and no vibrations. r²SCAN+rVV10 made 83 rough relaxations in a cell of 48 sites at one k-point, from different sites, remade bonds, random moves and net spins, and from the lowest neutral shapes among 120 relaxations in a learned potential. The search had no starts from the learned potential PET-MAD. In 3,051 other cases its starts gave a neutral form over 0.1 eV (4% of a typical gap) below the other first starts' in 1.0%, and such a form of another defect in 2.4%. That test covered only neutral states. r²SCAN+rVV10 relaxed the lowest few at each charge in the main cell of 108 sites at Γ, and HSE06, which has no dispersion here, relaxed the lowest few of those, and each charge's shape at the next. r²SCAN+rVV10 also tried HSE06's lowest. rev-vdW-DF2 relaxed only r²SCAN+rVV10's lowest, or failing that HSE06's. Each of these three functionals has its own lattice, which is held. Forces were brought under 0.025 eV/Å. The charges from −2 to +2 were tried. The screened hybrid is a single point on HSE06's structure. It is r²SCAN with a share of exact exchange that follows the sheet's calculated screening, from 6% at short range to 100% at long range. Spin–orbit coupling is only in the values that name it, which are single points with any moment along the normal. Each listed charge's lowest state in the main cell was tested by our DFT code's search for lower electronic states. A charged cell is corrected to a lone defect by our own form of the dielectric-slab correction (after Komsa and others, Phys. Rev. X 4, 031044), with r²SCAN+rVV10's static polarisabilities and the far atoms' potentials.", "lab_check_and_known_error": "This kind missed its lab check for levels, sites and ionisation energies, and passed it for the type of doping. The levels were measured by tunnelling in Mo and W dichalcogenides on substrates, while these sheets are free, and are themselves uncertain by 0.1 to 0.35 eV. With spin–orbit shifts added, HSE06's one-electron levels missed 21 measured depths by 0.30 eV on average (14% of the gap, against a mark of 10%), mostly by being shallower, and ordered 87% of clearly different pairs rightly. Its charge transition levels missed 12 by 0.29 eV (15%), the screened hybrid's by 0.27 (14%), and both ordered only 55% rightly. HSE06 had the measured type of doping in 24 of 26 cases, and the site, shape or spin in 10 of 14, some of them measured on thicker crystals, and two hosts' ionisation energies missed by 3% on average. Before doubtful measurements were set aside those were 25 of 29, 10 of 15 and, for three hosts, 6%. No formation energy was checked against a measurement. In r²SCAN+rVV10, and mostly in Mo and W dichalcogenides, a cell about twice as large moved formation energies and levels by 0.02 eV on average (under 1% of the mean energy or gap), though a shallow carrier's can move by 0.2. In that functional VASP repeated 49 formation energies to 0.02 eV on average (0.7% of their mean size), and 99 levels to under 0.01 eV (0.3% of the gap). In 59 cases from across this kind, a search with three times the starts found an HSE06 state that was over 0.1 eV lower (4% of a typical gap) at 10 of 195 charges, by up to 0.85 eV, though at none in a Mo or W dichalcogenide.", "definitions": "A defect counts as named while its guests stay near their sites and no other atom leaves its own by most of a bond. Other defects of the same atoms, such as swaps, weren't searched in full. Charge transition levels are thermodynamic, between the lowest shapes and spins found at each charge, and include the weakly screened energy of charging a sheet in vacuum. Of the band gaps, only the screened hybrid's and G₀W₀'s have that energy too, so a level just beyond another method's edge (a negative depth) can be inside a free sheet's gap. The screened hybrid's depths can be a few tenths of an eV too large, as its gap is mostly wider than G₀W₀'s and lacks spin–orbit coupling. A substrate or a dielectric would narrow the gap, and make donors and acceptors shallower. A carrier spreads over the cell if its mean weight on the outer half of the atoms is over 60% of that on all. A charge that is only such a carrier isn't counted, and a method that doesn't hold a charge has no value for its levels. A defect that is positive at mid-gap acts as a donor, and one that is negative as an acceptor, while a neutral one may still be a deep trap. There two charges are given where a level lies within 0.1 eV, and a neutral defect's spread carrier counts as given up. The screening length is 2π times the in-plane polarisability. One-electron levels are Kohn–Sham eigenvalues above that method's valence band, aligned by the far atoms with no charge correction. They're among the ten bands on either side of the last filled one, less those that spread over the cell. Without spin or spin–orbit coupling each holds two electrons. HSE06's solid reservoirs have r²SCAN+rVV10's cells, which are scaled to its own minimum unless they hold layers, chains or molecules. In a limit that is rich in one of the host's elements, the monolayer sets the other's, and no further compound is considered. A method in which the monolayer is unstable against its elements has no such limits. Heights count from the bent sheet, and nearest atoms are in Å from the defect's middle, with z along the normal. Moments are Hirshfeld's. A small v is a vacancy.", "notes": ["HSE06 suits metals poorly, so its formation energies that rest on metallic vanadium are less sure, though the levels don't rest on that. In HSE06, r²SCAN+rVV10 and rev-vdW-DF2 that metal has a cohesion of about 3.5, 4.9 and 5.6 eV an atom.", "In HSE06 the level to the charge +2 lies well inside the valence band, and isn't listed.", "In HSE06 the charge -2 is stable over less than 0.15 eV, which is within the method's error."], "host_values": {"lattice_constants_Å": {"HSE06": [3.15], "r²SCAN+rVV10": [3.172], "rev-vdW-DF2": [3.17]}, "bonds_in_HSE06_Å": {"Mo–S": [2.39]}, "band_gap_eV": {"HSE06": 2.22, "screened hybrid": 2.75, "r²SCAN+rVV10": 1.77, "rev-vdW-DF2": 1.73, "r²SCAN+rVV10 with spin–orbit coupling": 1.73, "G₀W₀ from r²SCAN, on HSE06's structure": 2.49}, "valence_band_from_the_vacuum_eV": {"HSE06": -6.38, "screened hybrid": -6.66, "r²SCAN+rVV10": -6.16, "rev-vdW-DF2": -6.16, "r²SCAN+rVV10 with spin–orbit coupling": -6.12}, "static_screening_length_in_r²SCAN+rVV10_Å": 42.2, "formation_energy_eV_per_formula_unit": {"HSE06": -2.92, "r²SCAN+rVV10": -2.78, "rev-vdW-DF2": -2.68}}, "formation_energy_when_neutral_eV": {"from non-magnetic bcc V, N₂ gas, bcc Mo and α-S": {"HSE06": 2.2, "r²SCAN+rVV10": 1.74, "rev-vdW-DF2": 1.7}, "on the two limits": "They are lower bounds, since a guest's own compounds with the host's elements may form first, which can raise them by several eV.", "Mo-rich, with V from non-magnetic bcc V and N from N₂ gas": {"HSE06": 0.74, "r²SCAN+rVV10": 0.35, "rev-vdW-DF2": 0.37}, "S-rich, with V from non-magnetic bcc V and N from N₂ gas": {"HSE06": -0.73, "r²SCAN+rVV10": -1.03, "rev-vdW-DF2": -0.97}}, "energy_to_part_it_into_its_two_neutral_defects_eV": {"HSE06": 0.35, "r²SCAN+rVV10": 0.37, "rev-vdW-DF2": 0.44}, "charge_with_the_Fermi_level_at_mid_gap": {"HSE06": "0 or -1", "screened hybrid": "0 or -1", "r²SCAN+rVV10": "0 or -1", "rev-vdW-DF2": "0 or -1"}, "charges_stable_within_the_gap": {"HSE06": [0, -1, -2], "screened hybrid": [1, 0, -1, -2]}, "charge_transition_levels": [{"transition": "(+1/0)", "from_the_vacuum_eV": {"HSE06": -6.51, "screened hybrid": -6.51, "r²SCAN+rVV10": -6.45}, "above_the_valence_band_eV": {"HSE06": -0.13, "screened hybrid": 0.15, "r²SCAN+rVV10": -0.29}, "below_the_conduction_band_eV": {"HSE06": 2.35, "screened hybrid": 2.6, "r²SCAN+rVV10": 2.06}}, {"transition": "(0/-1)", "from_the_vacuum_eV": {"HSE06": -5.31, "screened hybrid": -5.3, "r²SCAN+rVV10": -5.23, "rev-vdW-DF2": -5.22, "r²SCAN+rVV10 with spin–orbit coupling": -5.22}, "above_the_valence_band_eV": {"HSE06": 1.06, "screened hybrid": 1.36, "r²SCAN+rVV10": 0.93, "rev-vdW-DF2": 0.94, "r²SCAN+rVV10 with spin–orbit coupling": 0.9}, "below_the_conduction_band_eV": {"HSE06": 1.16, "screened hybrid": 1.39, "r²SCAN+rVV10": 0.83, "rev-vdW-DF2": 0.79, "r²SCAN+rVV10 with spin–orbit coupling": 0.83}}, {"transition": "(-1/-2)", "from_the_vacuum_eV": {"HSE06": -4.2, "screened hybrid": -4.21, "r²SCAN+rVV10": -4.19, "rev-vdW-DF2": -4.23, "r²SCAN+rVV10 with spin–orbit coupling": -4.19}, "above_the_valence_band_eV": {"HSE06": 2.18, "screened hybrid": 2.45, "r²SCAN+rVV10": 1.97, "rev-vdW-DF2": 1.93, "r²SCAN+rVV10 with spin–orbit coupling": 1.93}, "below_the_conduction_band_eV": {"HSE06": 0.04, "screened hybrid": 0.3, "r²SCAN+rVV10": -0.2, "rev-vdW-DF2": -0.2, "r²SCAN+rVV10 with spin–orbit coupling": -0.21}}], "agreement_of_the_methods": "HSE06, r²SCAN+rVV10 and rev-vdW-DF2 agree on the sign of the formation energy from the elements, and span 0.50 eV, or 23% of the largest. HSE06, screened hybrid, r²SCAN+rVV10 and rev-vdW-DF2 agree on its charge at mid-gap, though a level lies close to there. From the vacuum, the 3 functionals' (+1/0) levels span 0.06 eV, or 3% of HSE06's gap. From the vacuum, the 4 functionals' (0/-1) levels span 0.09 eV, or 4% of HSE06's gap. From the vacuum, the 4 functionals' (-1/-2) levels span 0.04 eV, or 2% of HSE06's gap.", "states": [{"charge": 1, "method": "HSE06", "net_spin_μB": 1, "structure": "One V lies 0.08 Å sideways from a site of Mo, with 1 N at 1.81 Å, 5 S at 2.38 (×4) and 2.43 Å and 6 Mo at 3.04 (×2), 3.17 (×2) and 3.21 (×2) Å. One N lies 0.73 Å inwards and 0.11 Å sideways from a site of S, with 1 V at 1.81 Å and 2 Mo at 2.01 Å. The two sites are 2.38 Å apart. The V and the N are 1.81 Å apart.", "largest_moments_μB": ["V 0.45", "Mo 0.25", "Mo 0.25", "N -0.16", "Mo 0.12", "Mo 0.12", "S -0.07"], "Bader_charges_e": ["V +1.58", "N -1.13"], "one_electron_levels_in_the_gap_eV": {"HSE06": ["0.93: up, empty, 39% on Mo, 35% on S, 20% on N, 6% on V", "2.03: up, empty, 60% on Mo, 22% on V, 17% on S", "0.47: down, empty, 59% on Mo, 27% on S, 10% on V", "0.89: down, empty, 43% on Mo, 36% on S, 11% on N, 10% on V"]}, "charge_correction_eV": 0.73, "nearest_atoms": ["V 0.00 -0.81 -0.04", "N 0.00 0.81 0.76", "Mo -1.51 1.83 -0.09", "Mo 1.52 1.83 -0.10", "S 1.55 -1.76 1.48", "S -1.55 -1.76 1.48", "S 1.57 -1.78 -1.53", "S -1.57 -1.78 -1.53", "S 0.00 0.90 -1.76", "S 3.08 0.92 1.50", "S -3.08 0.92 1.50", "S -1.54 3.61 1.49", "S 1.55 3.61 1.49", "Mo 1.58 -3.61 -0.01", "Mo -1.57 -3.61 -0.01", "Mo 3.17 -0.91 -0.02", "Mo -3.17 -0.91 -0.02"], "next_states_found": [{"higher_by_eV": {"HSE06": 0.33}, "net_spin_μB": 3, "structure": "One V lies 0.06 Å along the normal and 0.09 Å sideways from a site of Mo, with 1 N at 2.03 Å, 5 S at 2.36 (×3) and 2.37 (×2) Å and 6 Mo at 3.00 (×2), 3.15, 3.19 and 3.25 (×2) Å. One N lies 0.66 Å inwards and 0.07 Å sideways from a site of S, with 2 Mo at 1.93 and 1.95 Å and 1 V at 2.03 Å. The two sites are 2.39 Å apart. The V and the N are 2.04 Å apart."}]}, {"charge": 0, "method": "HSE06", "net_spin_μB": 0, "structure": "One V lies 0.10 Å sideways from a site of Mo, with 1 N at 1.83 Å, 5 S at 2.37 (×4) and 2.41 Å and 6 Mo at 2.99 (×2), 3.17 (×2) and 3.23 (×2) Å. One N lies 0.71 Å inwards and 0.09 Å sideways from a site of S, with 1 V at 1.83 Å and 2 Mo at 1.99 Å. The two sites are 2.39 Å apart. The V and the N are 1.84 Å apart.", "Bader_charges_e": ["V +1.57", "N -1.15"], "one_electron_levels_in_the_gap_eV": {"HSE06": ["0.96: empty, 41% on Mo, 36% on S, 15% on N, 8% on V"], "r²SCAN+rVV10 with spin–orbit coupling": ["0.58 (×2): empty"]}, "nearest_atoms": ["V 0.00 -0.82 -0.05", "N 0.00 0.82 0.78", "Mo 1.51 1.76 -0.10", "Mo -1.51 1.76 -0.10", "S 1.54 -1.76 1.47", "S -1.54 -1.76 1.47", "S 1.56 -1.80 -1.53", "S -1.56 -1.80 -1.53", "S 0.00 0.87 -1.78", "S -3.09 0.90 1.50", "S -1.54 3.58 1.48", "S 3.09 0.90 1.50", "S 1.54 3.58 1.48", "Mo 1.58 -3.63 -0.01", "Mo -1.58 -3.63 -0.01", "Mo 3.17 -0.92 -0.03", "Mo -3.17 -0.92 -0.03"], "next_states_found": [{"higher_by_eV": {"HSE06": 0.36}, "net_spin_μB": 2, "structure": "One V lies 0.10 Å sideways from a site of Mo, with 1 N at 1.84 Å, 5 S at 2.37 (×4) and 2.39 Å and 6 Mo at 3.01 (×2), 3.16 (×2) and 3.22 (×2) Å. One N lies 0.67 Å inwards and 0.10 Å sideways from a site of S, with 1 V at 1.84 Å and 2 Mo at 2.03 Å. The two sites are 2.39 Å apart. The V and the N are 1.85 Å apart."}]}, {"charge": -1, "method": "HSE06", "net_spin_μB": 1, "structure": "One V lies 0.10 Å sideways from a site of Mo, with 1 N at 1.89 Å, 5 S at 2.35 (×4) and 2.38 Å and 6 Mo at 2.98 (×2), 3.15 (×2) and 3.22 (×2) Å. One N lies 0.66 Å inwards and 0.06 Å sideways from a site of S, with 1 V at 1.89 Å and 2 Mo at 2.00 Å. The two sites are 2.39 Å apart. The V and the N are 1.89 Å apart.", "largest_moments_μB": ["N 0.33", "Mo 0.10", "Mo 0.10"], "Bader_charges_e": ["V +1.56", "N -1.14"], "one_electron_levels_in_the_gap_eV": {"HSE06": ["0.48: up, filled, 43% on Mo, 35% on S, 11% on N, 11% on V", "0.01: down, filled, 50% on Mo, 30% on S, 12% on V, 8% on N", "0.17 (×2): down, filled, 64% on Mo, 26% on S, 9% on V", "1.36: down, empty, 38% on Mo, 35% on S, 21% on N, 6% on V"], "r²SCAN+rVV10 with spin–orbit coupling": ["0.00 (×2): filled", "0.06: filled", "0.17: filled", "0.51: filled", "0.89: empty"]}, "charge_correction_eV": 0.77, "nearest_atoms": ["V 0.00 -0.83 -0.08", "N 0.00 0.83 0.83", "Mo -1.50 1.75 -0.10", "Mo 1.50 1.75 -0.10", "S 1.51 -1.76 1.46", "S -1.51 -1.76 1.46", "S 1.54 -1.82 -1.56", "S -1.54 -1.82 -1.56", "S 0.00 0.86 -1.77", "S -1.54 3.56 1.49", "S 3.08 0.89 1.50", "S -3.08 0.89 1.50", "S 1.54 3.56 1.49", "Mo 1.57 -3.64 -0.02", "Mo -1.57 -3.64 -0.02", "Mo 3.15 -0.92 -0.04", "Mo -3.15 -0.92 -0.04"]}, {"charge": -2, "method": "HSE06", "net_spin_μB": 0, "structure": "One V lies 0.14 Å sideways from a site of Mo, with 1 N at 1.92 Å, 5 S at 2.36 Å and 6 Mo at 2.93 (×2), 3.14 (×2) and 3.26 (×2) Å. One N lies 0.59 Å inwards from a site of S, with 1 V at 1.92 Å and 2 Mo at 1.99 Å. The two sites are 2.39 Å apart. The V and the N are 1.92 Å apart.", "Bader_charges_e": ["V +1.56", "N -1.20"], "one_electron_levels_in_the_gap_eV": {"HSE06": ["0.06: filled, 51% on Mo, 30% on S, 11% on V, 7% on N", "0.24: filled, 63% on Mo, 26% on S, 9% on V", "0.28: filled, 61% on Mo, 28% on S, 9% on V", "0.85: filled, 41% on Mo, 34% on S, 17% on N, 9% on V"], "r²SCAN+rVV10 with spin–orbit coupling": ["0.10 (×2): filled", "0.17 (×2): filled", "0.27 (×2): filled", "0.82 (×2): filled"]}, "charge_correction_eV": 3.1, "nearest_atoms": ["V 0.00 -0.82 -0.10", "N 0.00 0.82 0.90", "Mo -1.48 1.71 -0.10", "Mo 1.48 1.71 -0.10", "S 1.49 -1.78 1.46", "S -1.49 -1.78 1.46", "S -1.52 -1.84 -1.56", "S 1.53 -1.84 -1.56", "S 0.00 0.83 -1.78", "S -1.54 3.52 1.50", "S 1.54 3.52 1.50", "S 3.07 0.87 1.50", "S -3.07 0.87 1.50", "Mo 3.13 -0.95 -0.04", "Mo -3.13 -0.95 -0.04", "Mo 1.56 -3.68 -0.02", "Mo -1.56 -3.68 -0.02"]}], "run_times": ["r²SCAN+rVV10 single point in our DFT code (48 atoms): 16 s on 4 vCPUs (AMD EPYC).", "r²SCAN+rVV10 rough relaxations of the search, up to eight in turn, in our DFT code, 18 runs (48 atoms): 104 to 1,514 s each on 4 vCPUs (AMD EPYC 9755).", "relaxations with a learned potential, and not DFT (48 atoms): 3 s on one shared H100.", "r²SCAN+rVV10 single point in our DFT code, 6 runs (108 atoms): 28 to 162 s each on 16 vCPUs (AMD EPYC, AMD EPYC 9755).", "r²SCAN+rVV10 relaxation in our DFT code, 9 runs (108 atoms): 100 to 338 s each on 16 vCPUs (AMD EPYC 9755, Intel Xeon 6975P-C).", "HSE06 single point in our DFT code (108 atoms): 13 s on one H200.", "HSE06 relaxation in our DFT code, 8 runs (108 atoms): 13 to 34 s each on one H100.", "HSE06 search for a lower electronic state in our DFT code, 5 runs (108 atoms): 53 to 119 s each on one H100.", "screened hybrid single point in our DFT code (108 atoms): 24 s on one H200.", "screened hybrid single point with a search for a lower electronic state in our DFT code, 5 runs (108 atoms): 41 to 117 s each on one H100.", "rev-vdW-DF2 single point in our DFT code (108 atoms): 30 s on 16 vCPUs (AMD EPYC).", "rev-vdW-DF2 relaxation with a search for a lower electronic state in our DFT code, 5 runs (108 atoms): 130 to 320 s each on 16 vCPUs (AMD EPYC 9755, Intel Xeon 6975P-C).", "r²SCAN+rVV10 search for a lower electronic state in our DFT code, 4 runs (108 atoms): 476 to 700 s each on 16 vCPUs (AMD EPYC 9755).", "r²SCAN+rVV10 spin–orbit single point in our DFT code (108 atoms): 11 s on one H200.", "r²SCAN+rVV10 spin–orbit single point with a search for a lower electronic state in our DFT code, 4 runs (108 atoms): 17 to 53 s each on one H100."]}